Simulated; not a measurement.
{"material": "amorphous SiO₂/largely crystalline HfO₂ with an oxide layer of 75% Dy and 25% Cs", "family": "dipole layers between amorphous silica and largely crystalline hafnia", "design": {"dopant": "Dy", "codopant": "Cs", "share": 25}, "added_cations_1e14_per_cm2": {"Cs": 1.81, "Dy": 5.44}, "method": "Learned potentials made this structure. NEP89 quenched the two films, and PET-MAD relaxed them, and then, with every mass set to 25 u, melted the middle of the stack at 5000 K, held it at 3200 K for 4.5 ps, cooled it to 1400 K in 9 ps and then to 100 K, and relaxed it. r²SCAN in our DFT code at 500 eV (PAW, Γ point, dipole correction) then relaxed it for up to 12 steps, towards 0.12 eV/Å. Atoms tagged 0 stayed where the potentials put them, and those tagged 2 moved as one body. The undoped stacks' and crystalline oxides' values were calculated beforehand in our DFT code, with the same PAW files. A threshold shift is the vacuum step of a blank, which is the same stack with a layer of HfO₂, less this stack's. The learned potential is poor for open 4f shells, so it melted Y in place of Dy, and only the DFT relaxation tells the two apart. There Dy is trivalent, with its 4f electrons held in the core, so their levels are left out of the gap.", "check_against_measurements": "This method missed its check: for six elements, differences between mean shifts were 0.32 V off, where 0.25 was allowed and predicting no change gives 0.44. That supports a large change's direction, and not its size. The other quantities are unchecked. No measured shift was compared for Cs. Measured with Dy alone, in other stacks: about −0.25 V from a 1 nm cap, of which an unknown share reached the interface (Van Elshocht et al., Journal of Vacuum Science and Technology B 27, 209, 2009).", "limits": "There is no silicon channel, gate metal or fixed charge, and the layer was put at the interface by hand. The potentials have no explicit long-range electrostatics. PET-MAD's energies favour large dipoles more than r²SCAN's do, so it probably exaggerates differences between layers. The slab's free faces can set its gap. The melt's height is fixed by an assumed volume for each oxide, which the added thickness mostly repeats.", "note": "This is one small glass. Its step scatters from glass to glass by 0.6 to 1.2 V, depending on the layer, so only the mean of many is a prediction. A state's shares are as our DFT code divides it among the atoms, and another division would give other shares.", "caution": "Some of these results are doubtful; see the notes after them.", "zero_of_the_shifts": "The blank only adds HfO₂ to HfO₂, which should shift nothing, yet its vacuum step lies 0.26 ± 0.05 V from that of the stack with no layer, for an unknown cause. So the zero of these shifts is unsure by about that much, and those from the blank were mostly more negative than the measured ones.", "threshold_shift_of_all_cells_V": {"mean": -0.76, "standard_error": 0.079, "cells": 125, "mean_from_the_stack_with_no_layer": -0.489}, "r2SCAN": {"vacuum_step_hafnia_less_silica_eV": -0.949, "slab_gap_eV": 4.385, "highest_filled_state_shares": {"O": 0.95, "Si": 0.03, "Hf": 0.01, "Dy": 0.01, "Cs": 0.01}, "lowest_empty_state_shares": {"O": 0.39, "Si": 0.0, "Hf": 0.61, "Dy": 0.0, "Cs": 0.0}, "threshold_shift_V": -0.341, "largest_force_left_eV_per_angstrom": 0.094, "dopants": {"Cs": {"effective_coordination_number": 7.47, "oxygen_bond_angstrom": 3.327, "share_of_its_oxygens_on_Si": 0.56, "share_of_its_oxygens_on_Hf": 0.5}, "Dy": {"effective_coordination_number": 5.35, "oxygen_bond_angstrom": 2.257, "share_of_its_oxygens_on_Si": 0.54, "share_of_its_oxygens_on_Hf": 0.62}}, "Si_O_Si_bridges": 41, "oxygens_on_one_Si": 14, "O_O_bonds": 0}, "structure_from_the_learned_potentials": {"cell_angstrom": [10.5, 10.5, 29.0], "elements": "O O O Si O Si Si Si Si O O O Si O O Si O O Si O Si O O Si O Si O Si O Si O O O O O Si O O Si O Si O O O O O O Si O O O O O O O Si O Si Si Si Si O Si O O O O O Si O O O O Hf O Hf Hf O O O O O O O O O Hf Hf O O O Hf O Hf O O O O Hf O Hf O O O Hf O Hf Hf O O O O Hf Hf Hf O Hf Hf O Hf O O O Hf Hf Hf O O O Hf O Hf O O O O O O O O Hf O O O O O Dy Dy O O O Dy O Dy O Dy Cs Dy Cs O O O", "tags": "101001111001011111000011000010001111110101010010000100011110101101010100221221221222211121211122222122112111212212211112111122121221112121111222111111111111111111", "positions_angstrom": [[2.41, 5.105, 10.292], [8.64, 5.703, 7.325], [2.305, 9.784, 8.901], [5.654, 4.928, 6.515], [6.681, 10.021, 8.624], [5.92, 0.926, 8.929], [1.952, 2.483, 14.769], [2.495, 6.409, 11.293], [1.449, 4.727, 9.008], [6.353, 4.644, 7.961], [8.553, 8.902, 7.206], [0.706, 1.388, 14.528], [1.719, 0.686, 8.306], [9.417, 9.631, 14.384], [9.13, 5.989, 11.254], [8.84, 8.185, 15.091], [4.584, 0.511, 9.778], [7.82, 0.335, 11.932], [2.967, 1.622, 5.736], [2.766, 3.223, 5.426], [8.082, 9.222, 8.704], [2.188, 3.916, 7.794], [8.025, 7.749, 9.403], [9.078, 10.051, 11.278], [8.873, 7.211, 5.178], [7.969, 4.474, 8.172], [9.904, 9.843, 5.166], [2.728, 4.519, 6.379], [1.517, 6.436, 12.574], [0.227, 0.651, 5.706], [0.451, 7.987, 6.547], [4.494, 1.259, 5.243], [10.009, 3.629, 12.012], [9.078, 10.1, 9.659], [8.162, 4.28, 9.76], [2.932, 8.338, 9.125], [1.432, 1.63, 9.554], [6.573, 7.107, 11.351], [8.563, 2.838, 5.784], [2.864, 0.248, 11.893], [8.208, 5.837, 5.754], [6.768, 1.817, 10.025], [2.876, 1.287, 7.331], [5.327, 1.207, 12.169], [8.455, 3.114, 7.397], [5.592, 3.574, 5.65], [1.287, 3.828, 15.511], [9.53, 8.482, 5.993], [0.432, 0.506, 7.322], [6.58, 5.996, 5.707], [1.726, 0.815, 5.044], [2.077, 7.721, 10.393], [4.114, 5.325, 6.64], [0.811, 6.047, 8.333], [7.326, 1.817, 5.368], [8.149, 7.26, 10.94], [5.002, 9.184, 11.787], [4.361, 0.156, 11.378], [5.076, 7.728, 11.076], [1.43, 6.865, 7.081], [6.812, 1.652, 11.667], [1.761, 5.754, 5.93], [9.471, 4.444, 10.719], [0.142, 4.064, 9.652], [8.563, 4.352, 5.098], [4.058, 6.639, 11.746], [5.712, 1.647, 7.482], [4.5, 8.041, 9.564], [5.797, 2.002, 5.911], [8.956, 8.466, 11.73], [2.737, 7.598, 7.712], [9.898, 2.016, 5.402], [8.102, 3.091, 22.142], [9.576, 10.09, 23.527], [9.852, 7.075, 14.332], [9.578, 3.09, 23.527], [1.739, 8.34, 22.424], [6.69, 8.343, 20.28], [0.372, 4.838, 23.894], [2.852, 6.59, 22.139], [6.931, 6.451, 18.327], [5.573, 6.592, 21.945], [8.431, 1.341, 23.955], [3.18, 4.84, 23.953], [8.1, 6.593, 22.143], [3.106, 1.865, 15.754], [5.288, 3.121, 19.778], [2.755, 8.313, 18.554], [0.371, 8.341, 23.897], [9.244, 2.78, 18.627], [5.572, 10.09, 21.946], [5.203, 10.217, 19.752], [1.35, 3.531, 18.181], [0.251, 6.582, 19.879], [0.325, 3.089, 21.939], [5.62, 1.34, 23.902], [2.854, 3.09, 22.138], [8.431, 8.342, 23.956], [4.326, 3.089, 23.529], [1.118, 1.314, 20.137], [6.989, 1.341, 22.431], [3.178, 1.341, 23.952], [6.612, 1.374, 20.225], [1.039, 9.408, 18.013], [6.991, 4.841, 22.429], [1.576, 8.332, 20.298], [5.471, 6.662, 19.796], [0.165, 9.932, 19.755], [0.323, 10.089, 21.94], [6.73, 4.821, 20.342], [0.323, 6.591, 21.94], [8.432, 4.843, 23.954], [0.227, 10.177, 16.181], [6.987, 8.342, 22.432], [1.741, 4.838, 22.424], [6.33, 10.061, 18.1], [2.854, 4.982, 18.631], [2.813, 1.611, 17.802], [9.531, 4.986, 19.911], [4.323, 10.09, 23.53], [4.198, 8.422, 19.964], [9.379, 8.585, 16.614], [1.585, 4.834, 20.328], [10.132, 3.114, 16.602], [1.74, 1.34, 22.423], [9.576, 6.591, 23.526], [9.165, 4.826, 17.038], [5.62, 4.839, 23.899], [4.073, 1.447, 19.696], [4.324, 6.589, 23.529], [5.575, 3.089, 21.945], [7.973, 4.715, 18.614], [4.024, 6.66, 18.159], [8.925, 1.351, 16.174], [3.178, 8.34, 23.951], [4.235, 4.921, 20.079], [0.371, 1.341, 23.894], [3.917, 3.344, 18.059], [9.532, 8.084, 19.741], [6.588, 3.286, 18.192], [0.271, 3.191, 19.835], [2.851, 10.09, 22.14], [8.1, 10.091, 22.143], [5.619, 8.34, 23.904], [3.561, 10.151, 18.001], [1.492, 6.574, 18.302], [8.994, 1.584, 13.918], [0.656, 8.608, 13.271], [1.532, 9.209, 15.083], [9.026, 10.432, 18.889], [10.402, 0.124, 11.984], [7.897, 8.48, 18.328], [9.324, 3.552, 14.731], [0.224, 4.926, 13.804], [7.416, 2.704, 12.675], [1.375, 1.805, 11.642], [6.562, 5.068, 14.8], [7.65, 1.329, 18.094], [4.846, 9.747, 15.06], [0.899, 1.339, 17.184], [7.298, 7.894, 15.112], [2.199, 3.09, 13.279]]}, "structure_after_r2SCAN": {"cell_angstrom": [10.5, 10.5, 29.0], "elements": "O O O Si O Si Si Si Si O O O Si O O Si O O Si O Si O O Si O Si O Si O Si O O O O O Si O O Si O Si O O O O O O Si O O O O O O O Si O Si Si Si Si O Si O O O O O Si O O O O Hf O Hf Hf O O O O O O O O O Hf Hf O O O Hf O Hf O O O O Hf O Hf O O O Hf O Hf Hf O O O O Hf Hf Hf O Hf Hf O Hf O O O Hf Hf Hf O O O Hf O Hf O O O O O O O O Hf O O O O O Dy Dy O O O Dy O Dy O Dy Cs Dy Cs O O O", "tags": "101001111001011111000011000010001111110101010010000100011110101101010100221221221222211121211122222122112111212212211112111122121221112121111222111111111111111111", "positions_angstrom": [[2.404, 5.138, 10.291], [8.64, 5.703, 7.325], [2.292, 9.779, 8.874], [5.654, 4.928, 6.515], [6.681, 10.021, 8.624], [5.873, 0.904, 8.906], [1.969, 2.838, 14.464], [2.496, 6.447, 11.283], [1.456, 4.733, 9.011], [6.353, 4.644, 7.961], [8.553, 8.902, 7.206], [0.704, 1.768, 14.129], [1.719, 0.686, 8.306], [9.415, 9.995, 14.121], [9.131, 6.025, 11.319], [8.8, 8.595, 14.848], [4.545, 0.458, 9.748], [7.84, 0.543, 11.836], [2.967, 1.622, 5.736], [2.766, 3.223, 5.426], [8.082, 9.222, 8.704], [2.188, 3.916, 7.794], [8.048, 7.746, 9.399], [9.057, 10.164, 11.216], [8.873, 7.211, 5.178], [7.969, 4.474, 8.172], [9.904, 9.843, 5.166], [2.728, 4.519, 6.379], [1.506, 6.582, 12.541], [0.227, 0.651, 5.706], [0.451, 7.987, 6.547], [4.494, 1.259, 5.243], [9.936, 3.624, 12.006], [9.067, 10.147, 9.6], [8.159, 4.337, 9.759], [2.951, 8.351, 9.106], [1.472, 1.664, 9.53], [6.58, 7.127, 11.351], [8.563, 2.838, 5.784], [2.813, 0.172, 11.874], [8.208, 5.837, 5.754], [6.658, 1.892, 9.945], [2.876, 1.287, 7.331], [5.273, 1.206, 12.114], [8.455, 3.114, 7.397], [5.592, 3.574, 5.65], [1.181, 4.192, 15.064], [9.53, 8.482, 5.993], [0.432, 0.506, 7.322], [6.58, 5.996, 5.707], [1.726, 0.815, 5.044], [2.102, 7.754, 10.374], [4.114, 5.325, 6.64], [0.811, 6.047, 8.333], [7.326, 1.817, 5.368], [8.153, 7.319, 10.952], [4.992, 9.182, 11.776], [4.315, 0.13, 11.35], [5.077, 7.734, 11.059], [1.43, 6.865, 7.081], [6.704, 1.76, 11.573], [1.761, 5.754, 5.93], [9.456, 4.465, 10.717], [0.146, 4.09, 9.68], [8.563, 4.352, 5.098], [4.067, 6.641, 11.728], [5.712, 1.647, 7.482], [4.52, 8.04, 9.541], [5.797, 2.002, 5.911], [8.896, 8.584, 11.691], [2.737, 7.598, 7.712], [9.898, 2.016, 5.402], [7.961, 3.592, 21.748], [9.435, 10.59, 23.133], [9.799, 7.467, 14.13], [9.436, 3.591, 23.133], [1.597, 8.84, 22.03], [6.556, 8.848, 19.879], [0.23, 5.339, 23.5], [2.71, 7.09, 21.745], [6.815, 6.932, 17.94], [5.431, 7.092, 21.551], [8.289, 1.842, 23.561], [3.038, 5.341, 23.559], [7.959, 7.094, 21.749], [3.014, 2.254, 15.574], [5.181, 3.615, 19.39], [2.638, 8.784, 18.206], [0.23, 8.841, 23.503], [9.108, 3.247, 18.262], [5.43, 10.591, 21.552], [5.075, 10.685, 19.37], [1.202, 4.038, 17.798], [0.108, 7.078, 19.487], [0.184, 3.59, 21.545], [5.478, 1.84, 23.508], [2.712, 3.591, 21.744], [8.29, 8.843, 23.562], [4.184, 3.59, 23.135], [1.026, 1.823, 19.715], [6.848, 1.842, 22.037], [3.037, 1.842, 23.558], [6.494, 1.87, 19.815], [0.952, 9.929, 17.699], [6.849, 5.342, 22.035], [1.436, 8.81, 19.922], [5.352, 7.145, 19.403], [0.012, 10.418, 19.394], [0.181, 10.59, 21.546], [6.609, 5.299, 19.941], [0.182, 7.091, 21.546], [8.291, 5.343, 23.56], [0.145, 10.617, 15.884], [6.846, 8.842, 22.038], [1.6, 5.339, 22.03], [6.2, 10.54, 17.704], [2.732, 5.478, 18.258], [2.656, 2.066, 17.585], [9.396, 5.476, 19.533], [4.181, 10.59, 23.136], [4.068, 8.874, 19.611], [9.363, 8.994, 16.354], [1.454, 5.336, 19.936], [10.036, 3.53, 16.295], [1.598, 1.841, 22.029], [9.435, 7.091, 23.132], [9.138, 5.323, 16.699], [5.479, 5.34, 23.505], [3.957, 1.936, 19.396], [4.182, 7.089, 23.135], [5.434, 3.59, 21.551], [7.862, 5.206, 18.203], [3.916, 7.143, 17.762], [8.879, 1.716, 15.841], [3.037, 8.841, 23.557], [4.112, 5.426, 19.699], [0.23, 1.842, 23.5], [3.768, 3.807, 17.746], [9.394, 8.58, 19.352], [6.468, 3.782, 17.774], [0.132, 3.705, 19.457], [2.709, 10.591, 21.746], [7.958, 10.592, 21.749], [5.478, 8.841, 23.51], [3.467, 10.626, 17.738], [1.367, 7.07, 17.921], [8.971, 1.986, 13.603], [0.749, 8.926, 13.088], [1.526, 9.607, 14.887], [8.897, 10.923, 18.504], [10.434, 0.208, 11.814], [7.758, 8.961, 17.929], [9.092, 3.938, 14.521], [-0.096, 5.397, 13.648], [7.231, 2.916, 12.5], [1.432, 1.888, 11.632], [6.253, 5.428, 14.51], [7.511, 1.8, 17.688], [4.729, 10.069, 14.906], [0.766, 1.817, 16.844], [7.256, 8.315, 14.91], [2.531, 3.187, 13.003]]}, "notes_on_the_results": {"known_limit": "Where our DFT code holds a lanthanide's 4f shell in the core, it uses pslibrary's PAW files with an added f projector. That projector was set by agreement with VASP, so a repeat in VASP isn't wholly independent. "}, "run_times": ["melt and quench of 2 cells with the learned potential PET-MAD, 64 runs (162 atoms): 1,912 to 5,877 s each on 4 vCPUs (AMD EPYC, Intel Xeon).", "r²SCAN relaxation in our DFT code, 126 runs (162 atoms): 134 to 1,678 s each on 16 vCPUs (AMD EPYC, Intel Xeon).", "HSE06 single point in our DFT code, 4 runs (162 atoms): 499 to 772 s each on 16 vCPUs (AMD EPYC)."]}